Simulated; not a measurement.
{"formula": "BaGa2", "space_group": "P6/mmm", "property": "shifts of the vibrations at Γ with pressure", "method": {"name": "harmonic modes at Γ, from force constants by perturbation theory in r²SCAN, in cells with 2% less and more volume, with the shape and atoms relaxed", "program": "The DFT code, with our own scripts for the modes and their slopes", "known_error": "In our only test on a metal, Sb, the slope was nearly twice the measured one, while in 14 insulators without moments, half of 62 measured slopes, all under 10 cm⁻¹ per GPa, were met within 0.4."}, "notes": ["A Grüneisen parameter is −d ln ν/d ln V, and a slope is that times the frequency over the bulk modulus, both at zero pressure and 0 K.", "In our tests, two codes' Grüneisen parameters differed by up to 0.15 for lines above 170 cm⁻¹, and mostly by up to 0.4 for those from 90 to 150, and none under 90 was compared. For a line near 90 cm⁻¹ that pressure softens fast, they were −5.9 and −4.4.", "In our tests on 20 non-magnetic metals in r²SCAN, 1.5 times the k-points along each axis changed the highest line's Grüneisen parameter by 3% or less in 18, and by 10 and 14% in the other two.", "The k-points can move a metal's low modes far: in our tests a denser mesh raised one by half in one metal, and made a large imaginary one real in another."], "caution": "Some of these results are doubtful; see the notes after them.", "values": {"highest_mode_slope_cm-1_per_GPa": 5.1, "highest_mode_gruneisen_parameter": 1.08, "least_gruneisen_parameter_of_modes_from_50_cm-1": 0.9, "modes": [{"frequency_cm-1": 79, "symmetry": "E1u", "allowed_in": "infrared", "gruneisen_parameter": 1.7, "slope_cm-1_per_GPa": 3.3, "kinetic_energy_and_motion": "Ba 50%, Ga 50%"}, {"frequency_cm-1": 89, "symmetry": "B1g", "allowed_in": "neither Raman nor infrared", "gruneisen_parameter": 0.9, "slope_cm-1_per_GPa": 2.0, "kinetic_energy_and_motion": "Ga 100%"}, {"frequency_cm-1": 106, "symmetry": "A2u", "allowed_in": "infrared", "gruneisen_parameter": 2.0, "slope_cm-1_per_GPa": 5.2, "kinetic_energy_and_motion": "Ba 50%, Ga 50%"}, {"frequency_cm-1": 191, "symmetry": "E2g", "allowed_in": "Raman", "gruneisen_parameter": 1.08, "slope_cm-1_per_GPa": 5.1, "kinetic_energy_and_motion": "Ga 100%"}], "bulk_modulus_GPa": 41, "percent_change_of_axes_for_1_percent_of_volume": {"a": 0.3, "c": 0.39}}, "structure": {"cell": {"a": 4.411, "c": 5.14}, "sites": [["Ba", "1a", 0, 0, 0], ["Ga", "2d", "1/3", "2/3", 0.5]], "relaxed_in": "r²SCAN", "starting_structure": "a calculated one from the Materials Project"}, "ground_state": {"method": "r²SCAN", "program": "dft", "energy_above_hull_meV_per_atom": 0, "magnetic_order": "none"}, "notes_on_the_results": {"notes": ["If it's really a metal, free electrons largely hide the infrared lines.", "A separate calculation of its harmonic spectrum, by frozen waves, found no imaginary mode at its own wavevectors.", "The remaining notes are on the crystal's structure and ground state.", "Learned potentials relaxed some other structures of this formula and put them higher, and DFT didn't calculate them, so one may still be lower."]}, "run_times": {"this_property": ["r²SCAN relaxation in a fixed cell, 5 runs (3 atoms, 2,925 k-points, 1 step): 5 to 7 s each on 16 vCPUs (AMD EPYC), summing to 29 s.", "r²SCAN DFPT Γ-point phonons with their ground state, 3 runs (3 atoms, 2,925 k-points): 83 s to 1.9 min each on 16 vCPUs (AMD EPYC), summing to 5.1 min.", "Together these used 89 vCPU-minutes."]}}